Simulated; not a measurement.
{"formula": "RbNa2CeCl6", "space_group": "R3", "property": "band gap", "method": {"name": "HSE06, without phonons or spin–orbit coupling", "program": "dft", "known_error": "We have no test on such magnets, and in our tests on 44 magnetic insulators of 3d metals HSE06 missed the measured gap by 0.7 eV on average."}, "notes": ["HSE06's band edges were sought on its k-mesh, at points where the ground state's bands lie at or near their edges, and where its own levels pointed to a narrower gap. So a place that symmetry doesn't fix is usually taken from those bands, and is only rough.", "Coordinates of k are in the reciprocal axes of the conventional cell.", "The remaining notes are on the crystal's structure and ground state.", "r²SCAN+U can choose the wrong magnetic order, or give one to a crystal that really has none."], "caution": "The crystal's structure or ground state is in some doubt; see the notes after the results.", "values": {"band_gap_eV": 4.87, "gap_type": "direct", "valence_top_at": "near k = (0.42, −0.3, 0.5)", "conduction_bottom_at": "near k = (0.42, −0.3, 0.5)", "least_direct_gap_eV": 4.87, "sizes_of_the_largest_moments_within_atomic_spheres_μB": {"Ce": 0.98}}, "structure": {"cell": {"a": 7.28, "c": 19.563}, "sites": [["Rb", "3a", 0, 0, 0], ["Na", "3a", 0, 0, 0.2087], ["Na", "3a", 0, 0, 0.7211], ["Ce", "3a", 0, 0, 0.5229], ["Cl", "9b", -0.0033, 0.3222, 0.1244], ["Cl", "9b", 0.0949, 0.7415, 0.2847]], "relaxed_in": "r²SCAN+U (U = 1 eV on Ce)", "starting_structure": "a calculated one from the Alexandria database"}, "ground_state": {"method": "r²SCAN+U", "program": "dft", "energy_above_hull_meV_per_atom": 40, "band_gap_eV": 2.16, "magnetic_order": "ferromagnetic", "kind_of_order_is_decided_in_this_method": false}, "notes_on_the_results": {"notes": ["Both edges belong to the majority spin.", "The valence bands are as high at the zone-boundary point k = (0.5, 0, 0.5), to within 0.01 eV.", "The remaining notes are on the crystal's structure and ground state.", "The magnetic order is undecided, since the lowest states are too close to rank with confidence. The spins lie 7.3 Å or more apart and hardly couple, so they would be paramagnetic at all but the lowest temperatures."]}, "run_times": {"this_property": ["HSE06 single point with band energies (10 atoms, 3×3×3 k-mesh, bands at 7 k-points, spin-polarised): 3.7 min on 16 vCPUs (Intel Xeon)."]}}